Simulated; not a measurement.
{"formula": "Pr3RuCl3", "space_group": "Pnma", "property": "electric field gradients and quadrupole couplings", "method": {"name": "r²SCAN+rVV10", "program": "our DFT code", "known_error": "In our tests on 74 crystals, none a known magnet or with a U, 83 quadrupole couplings lay typically 10% from the measured ones, but small ones can be far off, and in four salts with nearly degenerate d orbitals Fe's Mössbauer splittings were mostly 1.6 to 3 times too large."}, "notes": ["The gradients are for atoms at rest. Vzz is the tensor's principal value of largest size. A coupling is the size of eQVzz/h, for the isotope's tabulated quadrupole moment Q (Stone, IAEA, INDC(NDS)-0833, 2021). A site's number counts its element's sites in the structure's order.", "The gradients are those of the magnetic state, whose order, uneven filling of the orbitals or slight distortion can give a site a gradient or an asymmetry that the structure's symmetry forbids. Where it makes a site's atoms differ, the largest is given. An NQR line leaves out the hyperfine field of that order, which would split it.", "In our tests on five metals of lanthanides with 4f in the core, each relaxed in both codes, our DFT code's and VASP's gradients at atoms other than the lanthanide and Pt differed by up to a quarter, and small ones and their asymmetries by more.", "Any hyperfine field from the 4f moments of Pr is left out.", "The remaining notes are on the crystal's structure and ground state.", "Pr is calculated as trivalent, with its 4f electrons held in the core, so their moment and levels are left out. Its PAW file is pslibrary's, regenerated with an added f projector that was set by agreement with VASP.", "Without a U, r²SCAN+rVV10 can turn an insulating oxide or halide with moments into a metal.", "r²SCAN+rVV10 can give a metal moments that are too large, or that the real one lacks, and can choose the wrong order."], "caution": "Some of these results are doubtful; see the notes after them.", "values": {"sites": {"Pr1": {"Vzz_1e21_V_per_m2": null}, "Pr2": {"Vzz_1e21_V_per_m2": null}, "Pr3": {"Vzz_1e21_V_per_m2": null}, "Ru": {"Vzz_1e21_V_per_m2": -20.3, "asymmetry": 0.1, "isotope": "101Ru", "quadrupole_coupling_size_MHz": 226, "highest_NQR_line_MHz": 67.7}, "Cl1": {"Vzz_1e21_V_per_m2": 2.39, "asymmetry": 0.44, "Vzz_axis": "at 55° to its shortest bond (to Pr)", "isotope": "35Cl", "quadrupole_coupling_size_MHz": 4.72, "highest_NQR_line_MHz": 2.43}, "Cl2": {"Vzz_1e21_V_per_m2": -2.95, "asymmetry": 0.23, "Vzz_axis": "at 48° to its shortest bond (to Pr)", "isotope": "35Cl", "quadrupole_coupling_size_MHz": 5.83, "highest_NQR_line_MHz": 2.94}, "Cl3": {"Vzz_1e21_V_per_m2": -4.91, "asymmetry": 0.55, "Vzz_axis": "at 82° to its shortest bond (to Pr)", "isotope": "35Cl", "quadrupole_coupling_size_MHz": 9.7, "highest_NQR_line_MHz": 5.09}}}, "structure": {"cell": {"a": 14.256, "b": 4.017, "c": 12.405}, "sites": [["Pr", "4c", 0.0906, 0.25, 0.1608], ["Pr", "4c", 0.0988, 0.25, 0.673], ["Pr", "4c", 0.3526, 0.25, 0.9129], ["Ru", "4c", 0.0145, 0.25, 0.4034], ["Cl", "4c", 0.0482, 0.25, 0.902], ["Cl", "4c", 0.2661, 0.25, 0.28], ["Cl", "4c", 0.283, 0.25, 0.5556]], "relaxed_in": "r²SCAN+rVV10", "starting_structure": "a measured one from the Crystallography Open Database"}, "ground_state": {"method": "r²SCAN+rVV10", "program": "our DFT code", "energy_above_hull_meV_per_atom": 0, "magnetic_order_without_4f_moments": "ferromagnetic", "kind_of_order_is_decided_in_this_method": false}, "notes_on_the_results": {"notes": ["In 10²¹ V/m², Vzz comes out as −5.22 (asymmetry 0.04) at Pr1, +5.7 (asymmetry 0.16) at Pr2 and +4.1 (asymmetry 0.99) at Pr3. That isn't given as a value, since the 4f electrons are frozen as a round shell, which leaves out their own gradient.", "By Löwdin's projections, Cl1's p orbital along the axis of Vzz holds 1.79 electrons, and the two across it 1.83 each on average; Cl2's p orbital along the axis of Vzz holds 1.85 electrons, and the two across it 1.80 each on average; Cl3's p orbital along the axis of Vzz holds 1.87 electrons, and the two across it 1.80 each on average. These counts move charge from anions to cations, so they compare only between sites with like neighbours, and to about 0.03 electron. In our tests an imbalance of under 0.2 electron followed the gradient poorly.", "At Ru, a coarser mesh of k-points may change the gradient by up to a quarter, or by 0.04 × 10²¹ V/m² where it is small.", "Where the asymmetry is near 1, Vzz's sign and axis say little.", "The remaining notes are on the crystal's structure and ground state.", "Learned potentials relaxed some other structures of this formula and put them higher, and DFT didn't calculate them, so one may still be lower.", "The magnetic order is undecided, since a rougher run with opposed spins, which are slight within the atomic spheres, ended near or below parallel spins and wasn't followed up."]}, "run_times": {"this_property": ["Our DFT code, r²SCAN+rVV10 single point with electric field gradients, 2 runs (28 atoms, spin-polarised): 1.9 min (84 k-points) and 2.5 min (162 k-points) on 16 vCPUs (AMD EPYC).", "Our DFT code, r²SCAN+rVV10 single point (28 atoms, 132 k-points, spin-polarised): 3.1 min on 16 vCPUs (AMD EPYC).", "Together these used 2.0 vCPU-hours."]}}